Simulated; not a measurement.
{"formula": "Cs2InP", "space_group": "Amm2", "property": "Bader charges", "method": {"name": "r²SCAN+rVV10, with Bader's analysis of the density", "program": "our DFT code", "known_error": "In our tests on over 100 crystals, our DFT code's and VASP's mean charges of an element differed by 0.01 e in the median, and by about 0.3 e at most, in perchlorates, where our DFT code's match a calculation with all the electrons."}, "notes": ["A Bader charge is not an oxidation state: in a salt it's usually smaller, and in an alloy it also counts how the atoms share the space.", "Our own script averages the atoms' charges, and gives any maximum of the density on a bond between two like atoms of a non-metal or metalloid to those atoms."], "caution": "The crystal's structure or ground state is in some doubt; see the notes after the results.", "values": {"mean_charges_e": {"Cs": 0.68, "In": -0.01, "P": -1.34}, "mean_basin_volumes_Å3": {"Cs": 41.8, "In": 38.8, "P": 40.0}}, "structure": {"cell": {"a": 4.178, "b": 5.654, "c": 13.748}, "sites": [["Cs", "2a", 0, 0, 0], ["Cs", "2b", 0.5, 0, 0.3097], ["In", "2a", 0, 0, 0.6927], ["P", "2b", 0.5, 0, 0.5789]], "relaxed_in": "r²SCAN+rVV10", "starting_structure": "a calculated one from the Alexandria database"}, "ground_state": {"method": "r²SCAN+rVV10", "program": "our DFT code", "energy_above_hull_meV_per_atom": 75, "magnetic_order": "none"}, "notes_on_the_results": {"notes": ["The remaining notes are on the crystal's structure and ground state.", "In r²SCAN+rVV10, a gap as narrow as this crystal's is often half the real one, or less."]}, "run_times": {"this_property": ["Our DFT code, r²SCAN+rVV10 single point with Bader charges (4 atoms, 240 k-points): 22 s on 4 vCPUs (Intel Xeon)."]}}